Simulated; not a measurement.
{"formula": "Fe3RhPt4", "space_group": "Pmma", "property": "Bader charges", "method": {"name": "r²SCAN, with Bader's analysis of the density", "program": "our DFT code", "known_error": "In our tests on over 100 crystals, our DFT code's and VASP's mean charges of an element differed by 0.01 e in the median, and by about 0.3 e at most, in perchlorates, where our DFT code's match a calculation with all the electrons."}, "notes": ["Sites are numbered by element in the order of the structure's list, and are given only where an element's atoms differ by 0.05 e or more.", "A Bader charge is not an oxidation state: in a salt it's usually smaller, and in an alloy it also counts how the atoms share the space.", "Our own script averages the atoms' charges, and gives any maximum of the density on a bond between two like atoms of a non-metal or metalloid to those atoms.", "Electrons between the atoms, as in an electride, count as an atom's unless the density has a maximum there.", "The values leave out spin–orbit coupling.", "The remaining notes are on the crystal's structure and ground state.", "r²SCAN puts the magnetic metals Cr, Fe and Co too low in energy beside many of their compounds, so one that has been made can seem unstable, most of all where that element is among its competing phases.", "r²SCAN can give a metal moments that are too large, or that the real one lacks, and can choose the wrong order."], "structure": {"cell": {"a": 8.839, "b": 5.429, "c": 4.7}, "sites": [["Fe", "2a", 0, 0, 0], ["Fe", "2e", 0.25, 0, 0.3297], ["Fe", "2f", 0.25, 0.5, 0.3257], ["Rh", "2b", 0, 0.5, 0], ["Pt", "4h", 0, 0.2479, 0.5], ["Pt", "4k", 0.25, 0.2512, 0.8393]], "relaxed_in": "r²SCAN", "starting_structure": "a calculated one from the Alexandria database"}, "values": {"mean_charges_e": {"Fe": 0.82, "Rh": -0.01, "Pt": -0.61}, "charges_of_unlike_sites_e": {"Fe1": 0.81, "Fe2": 0.79, "Fe3": 0.85}, "mean_basin_volumes_Å3": {"Fe": 10.0, "Rh": 14.0, "Pt": 17.2}}, "ground_state": {"method": "r²SCAN", "program": "our DFT code", "energy_above_hull_meV_per_atom": 28, "magnetic_order": "ferromagnetic"}, "run_times": {"this_property": ["Our DFT code, r²SCAN single point with Bader charges (16 atoms, 392 k-points, spin-polarised): 2.0 min on 16 vCPUs (Intel Xeon)."]}}